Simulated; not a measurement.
{"formula": "GeSe2", "space_group": "I-42d", "property": "dielectric response", "method": {"name": "r²SCAN perturbation theory for the field, and r²SCAN+rVV10 finite displacements for the vibrations, at 0 K", "program": "dft", "known_error": "In our tests against measurements, in r²SCAN, electronic permittivities of main-group and closed-shell compounds were typically 4% too high (65 crystals), and static ones under 20 were 4% off (85, mostly measured at room temperature)."}, "notes": ["The indices and the reflectance, at normal incidence, hold well below the gap and above the vibrations, and the polarisability is by Clausius and Mossotti's relation. A single permittivity is a mean over directions, and the single index and the reflectance follow from the mean electronic permittivity. The principal indices are listed lowest first, and the birefringence is their spread.", "Tensors have x along a and y in the plane of a and b, and a Born tensor is that of the atom at its site's listed position, with a row for each direction of the field.", "The listed frequencies are harmonic, at Γ and transverse, with each degenerate set given once. Stability away from Γ wasn't calculated.", "The static permittivity is for a cell that keeps its shape, so it leaves out any part from a piezoelectric strain.", "The remaining notes are on the crystal's structure and ground state.", "The gap in r²SCAN+rVV10 is typically 20 to 30% too narrow, by our tests."], "structure": {"cell": {"a": 5.798, "c": 9.629}, "sites": [["Ge", "4a", 0, 0, 0], ["Se", "8d", 0.2474, 0.25, 0.125]], "relaxed_in": "r²SCAN+rVV10", "starting_structure": "a calculated one from the Materials Project"}, "values": {"static_permittivity": 9.79, "electronic_permittivity": 6.93, "ionic_permittivity": 2.86, "refractive_index": 2.63, "principal_refractive_indices": [2.605, 2.605, 2.685], "birefringence": 0.08, "reflectance_below_the_gap": 0.202, "electronic_polarisability_Å3_per_formula_unit": 12.8, "static_permittivity_tensor": [[9.43, 0, 0], [0, 9.43, 0], [0, 0, 10.5]], "electronic_permittivity_tensor": [[6.79, 0, 0], [0, 6.79, 0], [0, 0, 7.21]], "born_charges_e": [{"site": "Ge", "mean": 2.82, "tensor": [[2.77, -1.15, 0], [1.15, 2.77, 0], [0, 0, 2.92]]}, {"site": "Se", "mean": -1.41, "tensor": [[-0.88, 0, 0], [0, -1.89, -0.56], [0, -0.57, -1.46]]}], "infrared_active_frequencies_cm-1": [61, 105, 113, 248, 265, 296], "permittivity_that_each_adds": [0.66, 0.61, 0.13, 0.48, 0.86, 0.12], "other_optical_frequencies_cm-1": [93, 154, 180, 210, 266], "highest_polar_longitudinal_frequency_cm-1": 305}, "measured": ["Measured on GeSe2 (phase not stated): refractive index 2.83 (at 589 nm, middle principal value).", "Measured on GeSe2 (phase not stated): refractive index 3.32 (at 589 nm, greatest principal value)."], "ground_state": {"method": "r²SCAN+rVV10", "program": "dft", "energy_above_hull_meV_per_atom": 0, "magnetic_order": "none"}, "notes_on_the_results": {"notes": ["Of the 2.86 that the ions add to the mean permittivity, 0.86 comes from the vibration at 265 cm⁻¹ (kinetic energy 56% Ge and 44% Se), 0.66 from that at 61 cm⁻¹ (93% Se) and 0.61 from that at 105 cm⁻¹ (74% Se and 26% Ge). The polar vibrations' mean frequency, weighted by what each adds and taken over inverse squares, is 104 cm⁻¹.", "The lowest optical vibration's kinetic energy is 93% Se, and the highest one's 64% Ge and 36% Se."]}, "run_times": {"this_property": ["r²SCAN+rVV10 finite-difference Γ-point phonons with their ground state (6 atoms, 5×5×5 k-mesh): 2.3 min on 16 vCPUs (Intel Xeon).", "r²SCAN DFPT permittivity and Born charges with their ground state (6 atoms, 5×5×5 k-mesh, 6×6×6 k-mesh for the field's response in a reduced basis): 7.8 min on 4 vCPUs (Intel Xeon).", "Together these used 68 vCPU-minutes."]}}